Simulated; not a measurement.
{"formula": "Na2NpSbSe4", "space_group": "P2/m", "property": "band gap", "method": {"name": "HSE06, without phonons or spin–orbit coupling", "program": "dft", "known_error": "We have no test on such magnets, and in our tests on four magnetic dioxides of actinides HSE06 missed the measured gap by 0.3 eV on average."}, "notes": ["Whether the gap is direct is judged in the zone of the magnetic cell, which is twice as large as the crystal's primitive cell and folds its bands.", "HSE06 with spin–orbit coupling isn't set up here for magnets.", "Spin–orbit coupling, which is left out, splits a partly filled f shell, and may change this gap markedly.", "The remaining notes are on the crystal's structure and ground state.", "A partly filled 5f shell has several states in r²SCAN, and a calculation can end in one that is up to 0.1 eV per atom above the lowest, with another gap and another ranking of the magnetic orders.", "The ground state's moments on neptunium are the spins alone, without the orbital moments that spin–orbit coupling brings. The real moments on neptunium, and their order, may be quite different, or they may vanish.", "r²SCAN puts the filled 5f levels of neptunium too high and the empty ones too low, so the real gap may be much wider than r²SCAN's.", "The ground state's two gaps alone don't show whether spin–orbit coupling has inverted the bands.", "r²SCAN+rVV10 can choose the wrong magnetic order, or give one to a crystal that really has none."], "values": {"band_gap_eV": 1.42, "gap_type": "indirect", "least_direct_gap_eV": 1.51, "band_gap_with_spin_orbit_eV": null}, "structure": {"cell": {"a": 7.252, "b": 4.176, "c": 7.297, "beta": 109.31}, "sites": [["Na", "1a", 0, 0, 0], ["Na", "1e", 0.5, 0.5, 0], ["Np", "1f", 0, 0.5, 0.5], ["Sb", "1g", 0.5, 0, 0.5], ["Se", "2m", 0.2508, 0, 0.739], ["Se", "2n", 0.2585, 0.5, 0.2637]], "relaxed_in": "r²SCAN+rVV10", "starting_structure": "a calculated one from the Alexandria database"}, "ground_state": {"method": "r²SCAN+rVV10", "program": "dft", "energy_above_hull_meV_per_atom": 19, "band_gap_eV": 0.59, "band_gap_with_spin_orbit_eV": 0.3, "magnetic_order": "antiferromagnetic"}, "run_times": {"this_property": ["HSE06 single point with band energies, with its SCF unconverged, 2 runs (16 atoms, 20 k-points, bands at 7 k-points, spin-polarised): 2.8 to 5.0 min each on 16 vCPUs (Intel Xeon).", "PBEsol+U single point, 2 runs (16 atoms, 6 k-points, spin-polarised): 16 s to 5.8 min each on 4 vCPUs (Intel Xeon).", "PBEsol+U search for the lowest filling of the orbitals (16 atoms, 6 k-points, spin-polarised, light settings): 7.6 min on 4 vCPUs (Intel Xeon).", "HSE06 single point with band energies (16 atoms, 20 k-points, bands at 7 k-points, spin-polarised): 48 min on 16 vCPUs (Intel Xeon).", "Together these used 16 vCPU-hours."]}}